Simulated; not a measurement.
{"formula": "Na3NbO4", "space_group": "C2/m", "property": "refractive index and optical absorption", "method": {"name": "r²SCAN by independent particles, moved to HSE06's gap, without excitons, local fields, phonons or spin–orbit coupling", "program": "dft", "known_error": "In our tests on 54 crystals with direct gaps over 1.2 eV, it missed the refractive index measured below the gap by 3% on average, while Abbe numbers were about a quarter too high, and absorption near the edge was often only half the measured."}, "notes": ["The onsets share the error of HSE06's gap. In our tests on 35 oxides of early transition metals to which it gave over 4 eV, HSE06's gap was always wider than the measured one, mostly an edge of absorption, by 1.0 eV on average.", "Coordinates of k are in the reciprocal axes of the conventional cell.", "The remaining notes are on the crystal's structure and ground state.", "In a wide-gap oxide of Ti, V, Nb, Ta, Mo or W, the gap in r²SCAN is typically 0 to 15% below the measured edge of absorption, by our tests."], "values": {"refractive_index_at_long_wavelengths": 1.85, "electronic_permittivity": 3.41, "refractive_index_at_589_nm": 1.88, "refractive_index_at_589_nm_by_polarisation": {"at 34° from c": 1.88, "along b": 1.88, "at 15° from a": 1.89}, "birefringence_at_long_wavelengths": 0.01, "birefringence_at_589_nm": 0.012, "abbe_number": 33, "onset_of_direct_absorption_at_1_per_μm_eV": 5.71, "onset_above_band_gap_eV": 0.09, "onset_of_direct_absorption_at_10_per_μm_eV": 5.82, "direct_absorption_at_589_nm_per_μm": 0, "efficiency_of_an_ideal_solar_cell_0.5_μm_thick_by_direct_absorption_percent": 0.0}, "structure": {"cell": {"a": 11.077, "b": 12.959, "c": 5.717, "beta": 109.3}, "sites": [["Na", "2a", 0, 0, 0], ["Na", "2b", 0, 0.5, 0], ["Na", "4f", 0.25, 0.25, 0.5], ["Na", "4g", 0, 0.2408, 0], ["Na", "4h", 0, 0.124, 0.5], ["Na", "8j", 0.2456, 0.3734, 0.0203], ["Nb", "4h", 0, 0.3662, 0.5], ["Nb", "4i", 0.2388, 0, 0.47], ["O", "4i", 0.1546, 0, 0.7074], ["O", "4i", 0.3872, 0, 0.3016], ["O", "8j", 0.1042, 0.271, 0.7258], ["O", "8j", 0.1202, 0.3881, 0.3092], ["O", "8j", 0.1455, 0.1082, 0.2682]], "relaxed_in": "r²SCAN", "starting_structure": "a measured one from the Crystallography Open Database"}, "ground_state": {"method": "r²SCAN", "program": "dft", "energy_above_hull_meV_per_atom": 0, "magnetic_order": "none"}, "notes_on_the_results": {"notes": ["Every transition is moved up by 1.11 eV, which makes the least direct gap 5.65 eV, as in HSE06. The band gap in HSE06 is 5.62 eV, and without phonons nothing is absorbed between the two.", "The transition across r²SCAN's least direct gap, at a point near k = (0.68, 0, −0.2), is weak: its Kane energy 2|p|²/m is 0.02 eV, as a mean over polarisations. The first transition at that point whose mean Kane energy is 1 eV or more lies 0.76 eV higher.", "Some polarisation reaches 1 per μm at 5.69 eV, and at 5.79 eV all of them do, a spread of 0.10 eV. The first polarisation lies along b and the last along c, 90° apart.", "Up to 13 eV, the mean ε₂, smoothed, has peaks of 7.6 at 6.7 eV and 4.2 at 10.2 eV."]}, "run_times": {"this_property": ["HSE06 single point with band energies (32 atoms, 18 k-points, bands at 7 k-points): 63 s on 16 vCPUs (AMD EPYC).", "r²SCAN single point with independent-particle optics, 2 runs (32 atoms, 45 k-points): 16 s (1 k-point for the optics, 77 empty bands) and 3.9 min (108 empty bands) on 16 vCPUs (AMD EPYC).", "Together these used 83 vCPU-minutes."]}}